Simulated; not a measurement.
{"formula": "BaLaScO4", "space_group": "I4mm", "property": "electric field gradients and quadrupole couplings", "method": {"name": "r²SCAN", "program": "dft", "known_error": "In our tests on 74 crystals, 83 quadrupole couplings of various elements lay typically 10% from the measured ones, and within 25% four times in five, though small ones can be far off."}, "notes": ["The gradients are for atoms at rest. Vzz is the tensor's principal value of largest size. A coupling is the size of eQVzz/h, for the isotope's tabulated quadrupole moment Q (Stone, IAEA, INDC(NDS)-0833, 2021). A site's number counts its element's sites in the structure's order.", "The remaining notes are on the crystal's structure and ground state.", "The gap in r²SCAN is typically 20 to 30% too narrow, by our tests."], "values": {"sites": {"Ba": {"Vzz_1e21_V_per_m2": -10.9, "asymmetry": 0.0, "isotope": "137Ba", "quadrupole_coupling_size_MHz": 62.4, "highest_NQR_line_MHz": 31.2}, "La": {"Vzz_1e21_V_per_m2": -14.3, "asymmetry": 0.0, "isotope": "139La", "quadrupole_coupling_size_MHz": 71.2, "highest_NQR_line_MHz": 15.3}, "Sc": {"Vzz_1e21_V_per_m2": 4.02, "asymmetry": 0.0, "Vzz_axis": "along c (towards a neighbouring O)", "isotope": "45Sc", "quadrupole_coupling_size_MHz": 21.4, "highest_NQR_line_MHz": 4.58}, "O1": {"Vzz_1e21_V_per_m2": -0.66, "asymmetry": 0.0, "isotope": "17O", "quadrupole_coupling_size_MHz": 0.41, "highest_NQR_line_MHz": 0.123}, "O2": {"Vzz_1e21_V_per_m2": -4.05, "asymmetry": 0.0, "isotope": "17O", "quadrupole_coupling_size_MHz": 2.5, "highest_NQR_line_MHz": 0.751}, "O3": {"Vzz_1e21_V_per_m2": -2.38, "asymmetry": 0.18, "isotope": "17O", "quadrupole_coupling_size_MHz": 1.47, "highest_NQR_line_MHz": 0.438}}}, "structure": {"cell": {"a": 4.08, "c": 12.904}, "sites": [["Ba", "2a", 0, 0, 0], ["La", "2a", 0, 0, 0.2857], ["Sc", "2a", 0, 0, 0.6454], ["O", "2a", 0, 0, 0.4697], ["O", "2a", 0, 0, 0.8097], ["O", "4b", 0, 0.5, 0.1585]], "relaxed_in": "r²SCAN", "starting_structure": "a calculated one from the Alexandria database"}, "ground_state": {"method": "r²SCAN", "program": "dft", "energy_above_hull_meV_per_atom": 47, "magnetic_order": "none"}, "run_times": {"this_property": ["r²SCAN single point with electric field gradients (7 atoms, 400 k-points): 10 s on 4 vCPUs (AMD EPYC)."]}}